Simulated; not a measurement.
{"fragment": "Al(C2H5)2(MeCp)", "formula": "AlC10H17", "abbreviations": {"MeCp": "methylcyclopentadienyl, C6H7"}, "face": "Al₃Sc(111)", "about": "Part of a network of reactions for the thermal atomic layer deposition of Al3Sc on itself. The slab was cut from the crystal at rev-vdW-DF2's lattice (a = 4.094 Å), and is 7.3 Å thick, with its lowest 50% of atoms held and Al and Sc outermost. In rev-vdW-DF2 it had the lowest surface energy of 9 endings of 5 low-index faces that aren't polar, each in its smallest cell, at chemical potentials midway between those of the film's equilibria with its two neighbouring solids. In rev-vdW-DF2's tests of this slab with Cl, CO and an adatom, a finer k-mesh than the energies' moved an energy of adsorption by up to 0.03 eV (2.3%), a wider cell (where the site was the same) by 0.04 eV (2.8%), and more held layers by 0.11 eV (7.6%), where the percentages are of those energies' mean size.", "method": "Plane-wave PAW DFT. rev-vdW-DF2 made the structures and vibrations, from starts that learned potentials proposed, and r²SCAN+rVV10, optB88-vdW and RPBE are single points on those structures. optB88-vdW is close kin to rev-vdW-DF2, so their agreement shows little, and RPBE has no dispersion, so it binds large fragments too weakly. A star marks what is adsorbed. Each fragment is alone in its cell on a clean face, where a film that grows is crowded and rough. Energies are electronic, with no zero-point energy unless they say so. The slab is Al84Sc28, with its lowest 56 atoms held, in a cell of 2.03 nm² by 25 Å, with a dipole correction. Its k-mesh is 2×2 shifted for structures and 2×2 shifted for energies, which are extrapolated from a Gaussian smearing of 0.2 eV. Each energy had a search for lower electronic states. rev-vdW-DF2's also tested for a magnet, and the other methods have spin only where it found one. Free molecules and solids were relaxed in rev-vdW-DF2 too, in cells and meshes of their own, and each method has one cutoff for them and the slab. Atoms count as bonded within 1.22 times the sum of their covalent radii plus 0.1 Å, and hollows of different stacking aren't told apart. Wavenumbers are with the slab held still, so by the reduced mass the stretch of a bond to one of its atoms is too low, by up to about half where that atom is much the lighter.", "search": "The learned potential PET-MAD relaxed 112 starts, which were made by docking it at random sites. It then tried 96 changes to the lowest. Another learned potential relaxed 144 more starts. DFT relaxed 4 of the proposed structures.", "known_errors": ["Against 9 binding energies of H, O and small molecules on Ru, Rh and Ir, derived from measurements, the mean absolute error was 0.33 eV (29% of the mean size) in rev-vdW-DF2, 0.49 (43%) in r²SCAN+rVV10, 0.33 (29%) in optB88-vdW and 0.29 (25%) in RPBE. In rev-vdW-DF2, all of them were too strong. RPBE's error is mostly that of NH₃ and two alkanes, which it binds too weakly or not at all. In rev-vdW-DF2, 7 differences between them of over 0.2 eV (0.61 on average) were 25% off, and 100% had the right sign. So rev-vdW-DF2 missed our pass mark (0.2 eV and 25%, with differences under 50% off and 85% right in sign). Trends between faces are barely tested. No measured case had a halogen, a precursor or a large ligand, or was on Mo or a compound.", "In all 26 whole reactions that were checked against tabulated enthalpies (of metal halides, carbonyls and RuO₄), all four methods put the way from the gaseous precursor to the film too far uphill, by a mean 1.6 to 1.9 eV a molecule (47% to 57% of the mean size). Their spread doesn't show this error, and how it's shared among the steps is unknown.", "A random 75 early fragments were searched again, about three times as hard and from another seed. In rev-vdW-DF2 that found a state over 0.1 eV lower (3% of a mean formation energy) in 6 of them, by at most 0.8 eV. The larger ones among them had had about 50 to 65 starts on PET-MAD, where later ones have 112."], "first_starts_that_became_something_else_on_PET-MAD": {"Al(C2H5)(MeCp)* + C2H5*": 4, "Al(cyclo[C(CH3)CHCH(CH2CH3)CHCH])(C2H5)*": 1, "Al(CH3CH2CHC(CH3)CHCHCH)(C2H5)*": 1, "Al(C2H5)2* + (MeCp)*": 1}, "adsorption_energy_eV": {"reaction": "Al(C2H5)2(MeCp)(g) → Al(C2H5)2(MeCp)*", "rev-vdW-DF2": -1.67, "r²SCAN+rVV10": -1.65, "optB88-vdW": -1.75, "RPBE": 0.09, "range": "1.84 eV, 143% of their mean size (0.10 eV without RPBE)", "signs": "differ, but only by RPBE's"}, "formation_energy_eV": {"reaction": "Al(solid) + 10 CH4(g) → Al(C2H5)2(MeCp)* + 11.5 H2(g)", "rev-vdW-DF2": 7.49, "r²SCAN+rVV10": 8.59, "optB88-vdW": 7.21, "RPBE": 10.6, "range": "3.39 eV, 40% of their mean size (1.38 eV without RPBE)", "signs": "agree"}, "desorption": {"about": "Whole, by detailed balance with an ideal gas, assuming that every collision sticks with no barrier, on 15 sites a nm². It may react sooner. The adsorbate's atoms vibrate harmonically on a rigid slab, with imaginary modes and those under 50 cm⁻¹ raised to that, which understates the entropy of what is loosely bound.", "°C": [200, 300, 400], "rev-vdW-DF2_zero_point_change_on_adsorbing_eV": -0.05, "free_energy_of_adsorption_at_10_Pa_eV": {"rev-vdW-DF2": [-0.23, 0.07, 0.37], "r²SCAN+rVV10": [-0.21, 0.09, 0.39], "optB88-vdW": [-0.31, -0.01, 0.29]}, "log10_rate_constant_per_s": {"rev-vdW-DF2": [1.3, 4.4, 6.5], "r²SCAN+rVV10": [1.5, 4.5, 6.6], "optB88-vdW": [0.5, 3.7, 5.9], "range": [1.0, 0.8, 0.7]}, "unbound_at_this_structure_or_too_weakly_bound_for_a_rate_in": ["RPBE"]}, "in_rev-vdW-DF2": {"bonded": "Al to 2 Al and 1 Sc; C to 1 Sc (×2); H to 1 Sc", "bonds_to_the_slab_Å": {"Al1–Al(s)": [2.82, 2.83], "Al1–Sc(s)": [2.99], "C9–Sc(s)": [2.74], "H11–Sc(s)": [2.19], "C25–Sc(s)": [2.5]}, "own_bonds_Å": {"Al1–C2": 2.02, "C2–C5": 1.53, "Al1–C9": 2.04, "C9–C12": 1.54, "C16–C20": 1.49, "Al1–C21": 2.27, "C20–C21": 1.44, "C21–C23": 1.45, "C23–C25": 1.39, "C20–C27": 1.4, "C25–C27": 1.44}, "bader_charge_e": -0.6, "bader_charges_e": {"Al1": 1.64, "C2": -0.61, "C5": 0.04, "C9": -0.68, "C12": 0.03, "C16": 0.02, "C20": -0.02, "C21": -0.39, "C23": -0.07, "C25": -0.22, "C27": -0.16}, "work_function_eV": {"clean": 4.43, "with_it": 4.11}, "d_band_centre_of_the_bonded_atoms_when_clean_eV": 1.96, "largest_move_of_a_slab_atom_Å": 0.21, "wavenumbers_cm-1": "42 58 63 81 87 96 108 119 126 132 149 152 170 179 193 202 222 246 261 283 305 344 485 528 567 573 587 613 616 713 721 784 819 847 887 897 921 936 961 962 975 983 998 1000 1018 1060 1153 1181 1184 1199 1205 1217 1308 1320 1350 1358 1359 1387 1390 1400 1406 1421 1429 1434 1438 1446 1462 2692 2800 2873 2879 2912 2918 2932 2941 2960 2970 2985 2990 3001 3006 3025 3082 3132", "poses_and_their_eV_above_it_on_the_structures_mesh": [["Al to 2 Al and 1 Sc; C to 1 Sc (×2); H to 1 Sc", 0.0], ["Al to 2 Al and 1 Sc; C to 1 Sc (×3); H to 1 Sc; C to 1 Al and 1 Sc (×2); C to 1 Al", 0.03], ["Al to 2 Al and 1 Sc; C to 1 Sc (×2); H to 1 Sc", 0.06]], "structure_Å": "Al1 0.00 0.00 2.24; C2 -1.13 -1.28 3.33; H3 -0.78 -1.13 4.37; H4 -2.14 -0.84 3.30; C5 -1.24 -2.78 3.07; H6 -1.84 -2.96 2.15; H7 -0.27 -3.29 2.93; H8 -1.78 -3.31 3.87; C9 -0.52 1.91 2.72; H10 0.34 2.23 3.35; H11 -0.54 2.76 1.99; C12 -1.82 2.02 3.55; H13 -1.76 1.41 4.47; H14 -2.02 3.06 3.86; H15 -2.69 1.66 2.99; C16 3.19 1.97 3.48; H17 4.23 2.33 3.46; H18 2.62 2.61 2.78; H19 2.78 2.15 4.49; C20 3.11 0.53 3.11; C21 1.98 -0.33 3.31; H22 1.30 -0.16 4.16; C23 2.40 -1.67 2.96; H24 1.81 -2.58 3.11; C25 3.71 -1.62 2.50; H26 4.35 -2.49 2.32; C27 4.15 -0.24 2.58; H28 5.18 0.09 2.47; Sc(s) -0.62 1.86 -0.01; Al(s) -1.22 -0.96 -0.11; Al(s) 1.54 0.01 -0.13; Sc(s) 3.73 -1.89 0.02"}, "run_times": ["a search for a fragment's poses with the learned potential PET-MAD (140 atoms): 2,173 s on 16 vCPUs (Intel Xeon).", "relaxations with a learned potential, and not DFT (140 atoms): 34 s on one shared H100.", "rev-vdW-DF2 relaxation of a slab, 5 runs (112 to 140 atoms): 53 to 591 s each on 16 vCPUs (AMD EPYC).", "rev-vdW-DF2 single point on a slab, with a search for lower electronic states, 3 runs (112 to 140 atoms): 30 to 347 s each on 16 vCPUs (AMD EPYC).", "r²SCAN+rVV10 single point on a slab, with a search for lower electronic states, 2 runs (112 to 140 atoms): 126 to 158 s each on 16 vCPUs (AMD EPYC).", "optB88-vdW single point on a slab, with a search for lower electronic states, 2 runs (112 to 140 atoms): 43 to 72 s each on 16 vCPUs (AMD EPYC, Intel Xeon).", "RPBE single point on a slab, with a search for lower electronic states, 2 runs (112 to 140 atoms): 31 to 39 s each on 16 vCPUs (AMD EPYC).", "rev-vdW-DF2 force constants of an adsorbate by finite differences in the DFT code, 5 runs (140 atoms): 786 to 1,570 s each on 16 vCPUs (AMD EPYC, Intel Xeon)."]}